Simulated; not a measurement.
{"formula": "Lu3Ru2Pd", "space_group": "P4/mmm", "property": "electric field gradients and quadrupole couplings", "method": {"name": "r²SCAN", "program": "our DFT code", "known_error": "In our tests on 74 crystals, 83 quadrupole couplings of various elements lay typically 10% from the measured ones, and within 25% four times in five, though small ones can be far off."}, "notes": ["The gradients are for atoms at rest. Vzz is the tensor's principal value of largest size. A coupling is the size of eQVzz/h, for the isotope's tabulated quadrupole moment Q (Stone, IAEA, INDC(NDS)-0833, 2021). A site's number counts its element's sites in the structure's order.", "Spin–orbit coupling is left out, which can move the gradients at and beside Lu. In our tests it moved some heavy elements' by next to nothing, and Bi's in Bi₂Se₃ by over half.", "The gradient at Pd is what is left of large parts that cancel. In our repeats of gradients over 0.3 × 10²¹ V/m² that passed our other checks, our DFT code's and VASP's sizes differed by over a quarter at 3 of 36 sites of Pd and 12 of 55 of Pt."], "caution": "Some of these results are doubtful; see the notes after them.", "values": {"sites": {"Lu1": {"Vzz_1e21_V_per_m2": -0.81, "asymmetry": 0.0, "Vzz_axis": "along c (towards a neighbouring Lu)", "isotope": "175Lu", "quadrupole_coupling_size_MHz": 68.0, "highest_NQR_line_MHz": 14.6}, "Lu2": {"Vzz_1e21_V_per_m2": 6.72, "asymmetry": 0.0, "Vzz_axis": "along c", "isotope": "175Lu", "quadrupole_coupling_size_MHz": 567, "highest_NQR_line_MHz": 122}, "Ru": {"Vzz_1e21_V_per_m2": 2.22, "asymmetry": 0.0, "isotope": "101Ru", "quadrupole_coupling_size_MHz": 24.7, "highest_NQR_line_MHz": 7.42}, "Pd": {"Vzz_1e21_V_per_m2": -6.32, "asymmetry": 0.0, "isotope": "105Pd", "quadrupole_coupling_size_MHz": 101, "highest_NQR_line_MHz": 30.2}}}, "structure": {"cell": {"a": 3.357, "c": 9.948}, "sites": [["Lu", "1a", 0, 0, 0], ["Lu", "2g", 0, 0, 0.3246], ["Ru", "2h", 0.5, 0.5, 0.1692], ["Pd", "1d", 0.5, 0.5, 0.5]], "relaxed_in": "r²SCAN", "starting_structure": "a calculated one from the Open Quantum Materials Database"}, "ground_state": {"method": "r²SCAN", "program": "our DFT code", "energy_above_hull_meV_per_atom": 0, "magnetic_order": "none"}, "notes_on_the_results": {"notes": ["At Lu1, a coarser mesh of k-points changes the gradient by 18%.", "At Ru and Pd, a coarser mesh of k-points may change the gradient by up to a quarter, or by 0.04 × 10²¹ V/m² where it is small."]}, "run_times": {"this_property": ["Our DFT code, r²SCAN single point with electric field gradients (6 atoms, 3,468 k-points): 25 s on 16 vCPUs (Intel Xeon).", "Our DFT code, r²SCAN single point with electric field gradients (6 atoms, 1,800 k-points): 34 s on 4 vCPUs (Intel Xeon).", "Together these used 8.9 vCPU-minutes."]}}